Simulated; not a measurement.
{"formula": "K2AgSb3O9", "space_group": "Pn-3", "property": "point defect", "of": {"defect": "Ba on K's site"}, "method": {"name": "DD-RSH-CAM supercell at one k-point, with the atoms held where r²SCAN left them after a search in PBEsol, and corrected for its size", "program": "VASP 6.6.1, with our DFT code for the band gap and the permittivities, and pydefect 0.10.1 for the correction", "known_error": "Seventeen donors' levels were 0.19 eV from measured ones on average, but the six deeper than 0.1 eV were 0.4 off and the worst 1.7."}, "notes": ["Charges from +1 to −1 were calculated, in a supercell of 60 atoms whose images lie 9.5 Å apart. There, at one mean-value k-point, away from Γ, VASP relaxed ten defect structures with PBEsol, and then, with r²SCAN, the best at each charge that the defect held. A relaxation stops, often at its first step in the second functional, once it is predicted to gain under 4 meV more in the first or 8 meV in the second, and that gain is counted. One that runs out of steps may have up to 50 meV left. The size correction (after Kumagai and Oba) uses a static permittivity of 9.4.", "Only the nearest neighbours are listed, so longer bonds may be left out.", "The remaining notes are on the crystal's structure and ground state.", "r²SCAN puts Cu's and Ag's filled d levels too high, so such a compound's gap is typically 0.8 to 1.5 eV too narrow, and can close.", "With spin–orbit coupling a gap in r²SCAN is usually too narrow, so it needn't be nearer the real one than the gap without."], "caution": "Some of these results are doubtful; see the notes after them.", "structure": {"origin_choice": 2, "cell": {"a": 9.528}, "sites": [["K", "8e", 0.3976, 0.3976, 0.3976], ["Ag", "4b", 0, 0, 0], ["Sb", "12g", 0.0912, 0.75, 0.25], ["O", "12f", 0.612, 0.25, 0.25], ["O", "24h", 0.0393, 0.0897, 0.7506]], "relaxed_in": "r²SCAN", "starting_structure": "a guess, made by putting other elements into another crystal's structure, and relaxing or resizing it with learned potentials"}, "values": {"host_band_gap_eV": 4.9, "stable_charges": [1, 0], "transition_levels": [{"charges": "+1/0", "above_valence_band_eV": 4.85, "below_conduction_band_eV": 0.05, "kind": "shallow donor"}]}, "ground_state": {"method": "r²SCAN", "program": "our DFT code", "energy_above_hull_meV_per_atom": 0, "magnetic_order": "none"}, "notes_on_the_results": {"notes": ["VASP then ran DD-RSH-CAM on two of the defect's structures and on the perfect cell, with the atoms held. Those are the states that were stable in r²SCAN or might become so, and the hybrid hasn't tested any other charge. The valence-band top is the perfect cell's highest level, moved by r²SCAN's step from its k-point to the true top, and the gap of 4.9 eV is DD-RSH-CAM's by our DFT code. These values leave out spin–orbit coupling, which narrows the ground state's gap by 0.10 eV. DD-RSH-CAM's share of exact exchange falls from 100% at short range to 29% at long range, which is the inverse of the crystal's electronic permittivity, and is half way between at 0.3 Å.", "As the Fermi level rises through the gap, the defect's charge goes from +1 to 0. (+1/0) is shallow: no deeper state of its electron was found, and a hydrogen-like model with a calculated band mass of 0.35 free-electron masses binds it by roughly 0.054 eV. No negative state was found to be stable in the gap.", "Counting from the valence-band top, the study from r²SCAN's energies, in HSE06's gap of 2.9 eV, has (+1/0) shallow, about 0.054 eV from the conduction-band bottom by a hydrogen-like model.", "At a charge of +1, it has 9 O at 2.66 to 3.09 Å, where K had 6 O at 2.68 to 2.85 Å.", "In DD-RSH-CAM some of the charge is in a band at a charge of 0, so that state is left out.", "At a charge of −1 the extra electrons spread widely from each of the search's usual starting structures that settled in PBEsol, whose conduction band lies too low. So four distorted starting structures were relaxed again at a k-point where that band lies 1.23 eV higher. None gave a settled structure with those electrons localised in the gap. A DX centre isn't ruled out.", "These further numbers aren't settled. A state at a charge of 0 isn't counted, since some of the charge is in a band. If it is counted, then by DD-RSH-CAM's own states, at +1 and 0, (+1/0) lies 0.16 eV inside the conduction band. The energy of so spread an electron depends on the cell. At its one k-point, the perfect crystal's lowest empty level lies 0.68 eV above the conduction-band bottom, and the electron gains up to 0.54 eV by exchange with itself.", "A shallow level's depth isn't the hybrid's own, since the model takes its mass and permittivity from the study in r²SCAN. In our tests on nine oxides of Zn, Cd or main-group metals, DD-RSH-CAM's gap was always wider than the measured one, by 0.7 eV on average. So this gap may be too wide, and levels may lie nearer one edge or both than is given.", "The remaining notes are on the crystal's structure and ground state.", "The ground state's band edges weren't searched for again with spin–orbit coupling, so its gap with that may be too wide."]}, "run_times": {"this_property": ["Our DFT code, r²SCAN DFPT permittivity and Born charges with their ground state (60 atoms, 3×3×3 k-mesh, further k-points of its own for the field's response): 2.8 min on 16 vCPUs (Intel Xeon).", "Our DFT code, RPA@r²SCAN dielectric matrix at one q-point with its ground state (60 atoms, 1 k-point, 3,609 empty bands, 100 eV screening cutoff): 4.2 min on 16 vCPUs (Intel Xeon).", "Our DFT code, DD-RSH-CAM single point (60 atoms, 2×2×2 k-mesh): 3.8 min on 32 vCPUs (Intel Xeon).", "Our DFT code, r²SCAN single point (60 atoms, 3×3×3 k-mesh): 11 s on 16 vCPUs (Intel Xeon).", "Our DFT code, HSE06 single point (60 atoms, 2×2×2 k-mesh): 3.0 min on 32 vCPUs (Intel Xeon).", "Our DFT code, r²SCAN single point with band energies (60 atoms, 3×3×3 k-mesh, bands at 4 k-points): 13 s on 16 vCPUs (Intel Xeon).", "Our DFT code, r²SCAN DFPT Γ-point phonons, permittivity and Born charges with their ground state (60 atoms, 3×3×3 k-mesh, further k-points of its own for the field's response): 6.6 min on 16 vCPUs (Intel Xeon).", "pydefect, finite-size charge corrections, 12 runs: 2 s each on 4 vCPUs, summing to 24 s.", "Its runs, timed or not, include those on the perfect crystal, and the semilocal search for the defect's structures."]}}